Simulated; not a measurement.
{"film": "densified amorphous SiO₂", "gas": "Kr", "method": "Plane-wave PAW DFT in VASP 6.6.1, at Γ, in fixed periodic cells with one neutral molecule or atom of the gas. The learned potential PET-MAD-S 1.6, with D3, proposed the sites and paths, and chose the optimiser's steps. Any structure here was then relaxed on r²SCAN+rVV10's own forces, with a cutoff of 400 eV and VASP's standard PAW datasets for most non-metals. Those settings also gave the vibrations, and leave multiple bonds such as N₂'s about 1% too long. Energies are single points at those structures, with more accurate datasets and a cutoff of 600 eV, in r²SCAN+rVV10, rev-vdW-DF2, PBE0-D3(BJ) and r²SCAN. The last lacks long-range dispersion, and any of them may prefer another site or path than the first's. Spin is assumed to be absent. Energies have no zero-point or thermal term, unless they say so.", "cells": "The film is modelled by 5 periodic cells, with no surface, which were chosen from 12 for a low energy and a wide gap. Each was built from chosen groups, with no dangling bond, by Wooten, Winer and Weaire's bond switching on our own rough springs, at a chosen 2.7 g/cm³, so its chemistry is assumed, and a deposited film has more defects. The learned potential PET-MAD-S 1.6 then relaxed each, with or without a brief anneal, and kept whichever of 40 or more local disturbances lowered it, and r²SCAN+rVV10 relaxed it to zero stress. This case tried 5 of them, with their atoms relaxed again in VASP.", "check_against_measurements": "This case has no verdict of its own. r²SCAN+rVV10's medians, with zero-point energy, were compared with measurements by marks that were set beforehand. For He, Ne, H₂, O₂, Ar and N₂ in plain, melt-quenched amorphous SiO₂ they're 0.07 eV from silica glass's heats of solution on average, and five bind too strongly. That passes the mark of 0.1 eV, but is 64% of their mean size, so it shows little more than that they're small. SiO₂ of ordinary density that was built by bond switching does the same.", "known_errors": "These are in r²SCAN+rVV10, with percentages of the values' mean size. A case's cells scatter by 0.12 eV (33%) on average, as a standard deviation, so a median of five is itself rough. In cells of 22 films, nearly all of light elements, eight k-points, relaxing at the final settings, or single points in a second code (our DFT code) each moved the value by at most 0.006 eV (under 2%) on average, as did eight copies of the cell with one molecule, in the learned potential. A harder search from another seed found a site more than 0.05 eV lower in 1 of 30 cells, by 0.38 eV (57% of that one).", "film_alone": {"atoms_in_a_cell": {"Si": 40, "O": 80}, "density_g_per_cm3": 2.55, "median_gap_at_Γ_eV": {"r²SCAN+rVV10": 6.13, "rev-vdW-DF2": 5.42, "PBE0-D3(BJ)": 8.2, "r²SCAN": 6.24}}, "definitions": "A cell's energy of solution is that of moving one molecule or atom from the vacuum to the lowest site found in that cell, and is negative where it binds. The gas has to stay whole, with no new covalent bond, though it may bind to a metal's ion, and H₂O, NH₃, HF and H₂ to any cation. The potential relaxed it from dozens of starts in each cell, and r²SCAN+rVV10 from the lowest few of those. A real film also has rare sites that cells so small lack, which could hold the first of a gas more tightly. The gas's vibrations are harmonic, with the film held. One whose force constant is negative or under 0.05 eV/Å² is listed as soft, and is raised to that wherever it's used. The film's strain energy is that of its atoms as they stand, with the gas taken away, minus the relaxed film's. Two of the film's atoms count as bonded up to 0.33 Å beyond their covalent radii's sum, but not a metal to a metal, Si or Ge, nor two cations that only share an edge. A bond is listed as broken or made only if their distance also changes by more than 0.5 Å.", "cells_with_a_value": 5, "median_energy_of_solution_eV": {"r²SCAN+rVV10": 0.23, "rev-vdW-DF2": 0.35, "PBE0-D3(BJ)": 0.29, "r²SCAN": 0.56}, "methods_with_dispersion_agree": {"on_the_sign": true, "spread_eV": 0.12, "as_a_percent_of_r²SCAN+rVV10's": 52}, "r²SCAN+rVV10's_median_with_the_gas's_zero-point_energy_eV": 0.25, "by_cell": {"cell 1": {"energy_above_the_free_gas_eV": {"r²SCAN+rVV10": 0.55, "rev-vdW-DF2": 0.67, "PBE0-D3(BJ)": 0.6, "r²SCAN": 0.88}, "r²SCAN+rVV10": {"zero-point_energy_above_the_free_gas's_eV": 0.02, "gas's_wavenumbers_per_cm": [70, 80, 150], "nearest_contacts_Å": "Kr···O 2.82, Kr···O 2.90, Kr···O 3.03, Kr···O 3.05, Kr···O 3.06, Kr···O 3.07", "gas's_Bader_charge": 0.02, "from_its_centre_to_the_untouched_film's_nearest_atom_Å": 2.42, "film's_largest_move_Å": "O 0.41", "film's_strain_energy_eV": 0.28, "film's_bonds_changed": "none", "film's_atoms_within_4_Å_of_that_centre": "O -2.49 -0.94 0.94; O 2.04 1.34 -1.55; O 1.63 2.43 0.79; O 2.49 -1.75 0.03; O -1.74 -2.03 -1.48; O 0.94 -1.98 2.14; Si -2.89 -1.38 -0.58; O -1.80 1.11 2.48; O -0.43 1.39 -2.92; Si 0.85 2.18 -2.31; O 0.19 3.17 -1.19; Si 2.77 2.03 -0.27; Si 0.51 3.50 0.36; Si -3.03 0.27 1.88; O 1.78 -1.83 -2.54; O -0.66 3.27 1.46; Si 2.11 -2.69 1.27; O -3.40 -0.05 -1.34; Si -0.81 2.36 2.81; Si 3.02 -1.87 -1.50; O 0.64 1.86 3.36"}}, "cell 2": {"energy_above_the_free_gas_eV": {"r²SCAN+rVV10": -0.22, "rev-vdW-DF2": -0.11, "PBE0-D3(BJ)": -0.17, "r²SCAN": 0.09}, "r²SCAN+rVV10": {"zero-point_energy_above_the_free_gas's_eV": 0.01, "gas's_wavenumbers_per_cm": [50, 70, 90], "nearest_contacts_Å": "Kr···O 3.09, Kr···O 3.21, Kr···O 3.21, Kr···O 3.24, Kr···O 3.33, Kr···O 3.33", "gas's_Bader_charge": 0.02, "from_its_centre_to_the_untouched_film's_nearest_atom_Å": 2.97, "film's_largest_move_Å": "O 0.13", "film's_strain_energy_eV": 0.02, "film's_bonds_changed": "none", "film's_atoms_within_4_Å_of_that_centre": "O -0.20 -2.75 -1.40; O 0.51 3.16 0.16; O -1.50 2.23 1.75; O 0.44 -0.80 3.11; O -3.31 -0.29 0.04; O 2.53 0.66 2.06; O -0.44 -0.72 -3.25; O 2.48 -0.58 -2.35; O -1.19 1.77 -2.85; O 1.45 1.84 -2.70; Si 2.07 -0.62 2.92; O 2.96 2.19 0.01; O 2.73 -2.50 -0.46; O 0.91 -3.53 0.95; Si -0.44 -2.32 -2.95; Si -0.65 3.53 1.24; O -2.87 -0.09 -2.57; Si 3.61 1.04 0.90; Si 3.43 -1.27 -1.23; Si -1.64 0.35 -3.49; Si -0.13 -3.88 -0.23; O 2.65 -1.91 2.12; O 3.89 -0.20 -0.10"}}, "cell 3": {"energy_above_the_free_gas_eV": {"r²SCAN+rVV10": 0.25, "rev-vdW-DF2": 0.35, "PBE0-D3(BJ)": 0.32, "r²SCAN": 0.58}, "r²SCAN+rVV10": {"zero-point_energy_above_the_free_gas's_eV": 0.02, "gas's_wavenumbers_per_cm": [60, 100, 130], "nearest_contacts_Å": "Kr···O 2.93, Kr···O 3.00, Kr···O 3.04, Kr···O 3.05, Kr···O 3.07, Kr···O 3.08", "gas's_Bader_charge": 0.02, "from_its_centre_to_the_untouched_film's_nearest_atom_Å": 2.77, "film's_largest_move_Å": "O 0.19", "film's_strain_energy_eV": 0.12, "film's_bonds_changed": "none", "film's_atoms_within_4_Å_of_that_centre": "O 0.09 1.37 -2.59; O 1.99 -1.84 1.29; O -0.38 -2.88 0.87; O 1.90 0.70 2.27; O -2.05 1.91 -1.26; O 0.81 2.72 1.20; O -3.04 0.18 0.51; O -1.39 -2.46 -1.55; O 0.84 -1.69 -2.92; Si 2.49 -0.78 2.41; Si -1.62 -3.16 -0.10; O 2.72 0.73 -2.19; Si 2.21 2.19 1.79; Si -3.36 1.20 -0.70; Si -1.15 2.42 -2.47; Si 1.09 -3.17 1.45; Si 1.65 1.73 -2.87; O -1.60 0.90 3.40; O -2.93 -2.50 0.57; Si -0.57 -2.51 -2.94; O 3.22 2.17 0.53; Si -3.58 -1.17 1.22"}}, "cell 4": {"energy_above_the_free_gas_eV": {"r²SCAN+rVV10": -0.05, "rev-vdW-DF2": 0.08, "PBE0-D3(BJ)": -0.01, "r²SCAN": 0.25}, "r²SCAN+rVV10": {"zero-point_energy_above_the_free_gas's_eV": 0.01, "gas's_wavenumbers_per_cm": [50, 80, 110], "nearest_contacts_Å": "Kr···O 3.03, Kr···O 3.11, Kr···O 3.12, Kr···O 3.17, Kr···O 3.19, Kr···O 3.28", "gas's_Bader_charge": 0.02, "from_its_centre_to_the_untouched_film's_nearest_atom_Å": 2.95, "film's_largest_move_Å": "O 0.10", "film's_strain_energy_eV": 0.04, "film's_bonds_changed": "none", "film's_atoms_within_4_Å_of_that_centre": "O 1.14 2.77 0.43; O -1.77 -1.35 -2.18; O -1.44 -1.33 2.43; O 3.08 0.76 0.02; O -3.10 -0.44 0.58; O -0.08 0.32 -3.27; O 1.29 -1.36 2.75; O 2.66 -1.58 -1.28; Si 2.52 2.29 -0.28; Si -0.47 -1.27 -3.17; O 0.58 -2.31 -2.51; Si -2.64 -1.75 1.41; O -1.99 -2.87 0.44; Si -0.19 -1.37 3.46; O 2.34 2.38 -1.90; Si 3.71 -0.38 -0.98; O 0.51 -3.87 0.57; O -2.21 1.74 -2.82"}}, "cell 5": {"energy_above_the_free_gas_eV": {"r²SCAN+rVV10": 0.23, "rev-vdW-DF2": 0.4, "PBE0-D3(BJ)": 0.29, "r²SCAN": 0.56}, "r²SCAN+rVV10": {"zero-point_energy_above_the_free_gas's_eV": 0.02, "gas's_wavenumbers_per_cm": [80, 100, 110], "nearest_contacts_Å": "Kr···O 2.93, Kr···O 2.94, Kr···O 3.02, Kr···O 3.07, Kr···O 3.15, Kr···Si 3.24", "gas's_Bader_charge": 0.02, "from_its_centre_to_the_untouched_film's_nearest_atom_Å": 2.73, "film's_largest_move_Å": "O 0.27", "film's_strain_energy_eV": 0.16, "film's_bonds_changed": "none", "film's_atoms_within_4_Å_of_that_centre": "O -0.64 -0.58 2.80; O -0.03 -2.48 -1.57; O 1.46 2.09 -1.61; O 3.02 0.50 0.08; O -1.93 2.48 0.20; Si 2.54 1.97 -0.42; O -3.11 0.47 -0.83; O -2.87 0.47 1.75; O -1.80 -0.85 -2.77; O -2.54 -2.16 -0.79; Si -3.12 1.42 0.46; O 1.20 1.31 2.98; O 1.96 2.74 0.87; O 1.05 -3.18 1.02; Si 0.99 -3.30 -0.63; Si -2.99 -0.88 -1.68; Si 0.77 -0.17 3.50; O -0.95 2.29 -2.60; Si -0.75 -2.09 -2.97; Si 0.61 2.26 -2.95; Si -2.25 -0.35 3.01; O 2.44 -2.75 -1.10"}}}, "run_times": ["r²SCAN+rVV10 relaxation and vibrations of the free gas, in VASP (1 atoms): 47 s on 16 vCPUs (AMD EPYC).", "single points in r²SCAN+rVV10, then rev-vdW-DF2, then r²SCAN, then PBE0-D3(BJ), in VASP, 16 runs (1 to 121 atoms): 177 to 2,101 s each on 16 vCPUs (AMD EPYC, Intel Xeon).", "r²SCAN+rVV10 relaxation of the film alone, in VASP, 11 runs (120 atoms): 204 to 684 s each on 16 vCPUs (AMD EPYC, Intel Xeon).", "the search for sites and paths with the learned potential PET-MAD-S 1.6, 5 runs (121 atoms): 1,530 to 3,975 s each on 16 vCPUs (AMD EPYC, Intel Xeon).", "r²SCAN+rVV10 relaxation of the gas at a site, in VASP, 10 runs (121 atoms): 159 to 321 s each on 16 vCPUs (AMD EPYC, Intel Xeon).", "r²SCAN+rVV10 search for the saddle at a top, in VASP, 23 runs (121 atoms): 347 to 1,024 s each on 16 vCPUs (AMD EPYC, Intel Xeon).", "r²SCAN+rVV10 relaxations from both sides of the highest top, in VASP, 5 runs (121 atoms): 1,090 to 3,001 s each on 16 vCPUs (AMD EPYC).", "single points in r²SCAN+rVV10, in VASP, 10 runs (120 atoms): 230 to 603 s each on 16 vCPUs (AMD EPYC, Intel Xeon).", "r²SCAN+rVV10 vibrations of the gas in the held film, in VASP, 10 runs (121 atoms): 423 to 824 s each on 16 vCPUs (AMD EPYC, Intel Xeon)."]}